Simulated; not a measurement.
{"formula": "Sc3Si2", "space_group": "P4/mbm", "property": "magnetic moments under pressure", "method": {"name": "r²SCAN, from cells of slightly less and more volume with the shape and atoms relaxed, at 0 K", "program": "dft", "known_error": "In our tests of r²SCAN on three strongly magnetic metals, the net moment's fall with pressure was within 12% of the measured one in two of them, but three times too small in YFe₂, and in 29 crystals whose d ln m/d ln V was 1 or more, another meta-GGA found no magnetic order in half, and typically differed by a factor of two in the rest."}, "caution": "Some of these results are doubtful; see the notes after them.", "structure": {"cell": {"a": 7.011, "c": 3.944}, "sites": [["Sc", "2a", 0, 0, 0], ["Sc", "4h", 0.1745, 0.6745, 0.5], ["Si", "4g", 0.3781, 0.8781, 0]], "relaxed_in": "r²SCAN", "starting_structure": "a calculated one from the Open Quantum Materials Database"}, "values": {"log_moment_slope_with_log_volume": null, "hydrostatic_bulk_modulus_GPa": 94.5}, "ground_state": {"method": "r²SCAN", "program": "dft", "energy_above_hull_meV_per_atom": 54, "magnetic_order": "ferromagnetic", "kind_of_order_is_decided_in_this_method": false}, "notes_on_the_results": {"notes": ["With 2% less and more volume (steps of 0.02 in ln V), and the shape and atoms relaxed, in the same magnetic order, the pressure changes by +1.96 and −1.82 GPa, which is a bulk modulus of 94.5 GPa. Each 1% of volume changes a by 0.28% and c by 0.44%.", "The integral of the spin density's size, which is 0.13 μB per atom, changes by −0.06% when squeezed and by +0.77% when stretched. Those make no single slope, as where the spin state changes. The squeezed side alone gives a d ln m/d ln V of 0.03 and the stretched side 0.39, and neither counts as a result.", "The remaining notes are on the crystal's structure and ground state.", "The magnetic order is undecided, since the lowest states are too close to rank with confidence. DFT often gives a metal weak moments that the real one lacks, so this one's may not be real."]}, "run_times": {"this_property": ["r²SCAN relaxation in a fixed cell, 7 runs (10 atoms, 448 k-points, spin-polarised): from 15 s (1 step) to 40 s (3 steps) on 16 vCPUs (AMD EPYC), summing to 2.5 min."]}}